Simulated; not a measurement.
{"formula": "KPuSe4", "space_group": "P4/nbm", "property": "band gap", "method": {"name": "HSE06, without phonons or spin–orbit coupling", "program": "dft", "known_error": "We have no test on such magnets, and in our tests on four magnetic dioxides of actinides HSE06 missed the measured gap by 0.3 eV on average."}, "notes": ["Whether the gap is direct is judged in the zone of the magnetic cell, which is twice as large as the crystal's primitive cell and folds its bands.", "HSE06 with spin–orbit coupling isn't set up here for magnets.", "Spin–orbit coupling, which is left out, splits a partly filled f shell, and may change this gap markedly.", "The remaining notes are on the crystal's structure and ground state.", "A partly filled 5f shell has several states in r²SCAN, and a calculation can end in one that is up to 0.1 eV per atom above the lowest, with another gap and another ranking of the magnetic orders.", "r²SCAN puts the filled 5f levels of plutonium too high and the empty ones too low, so the real gap may be much wider than r²SCAN's.", "The ground state's band edges weren't searched for again with spin–orbit coupling, so its gap with that may be too wide. The ground state's two gaps alone don't show whether spin–orbit coupling has inverted the bands.", "r²SCAN+rVV10 can choose the wrong magnetic order, or give one to a crystal that really has none."], "caution": "The crystal's structure or ground state is in some doubt; see the notes after the results.", "structure": {"origin_choice": 2, "cell": {"a": 6.301, "c": 8.214}, "sites": [["K", "2a", 0.25, 0.25, 0], ["Pu", "2b", 0.25, 0.25, 0.5], ["Se", "8m", 0.1154, 0.8846, 0.2863]], "relaxed_in": "r²SCAN+rVV10", "starting_structure": "a calculated one from the Alexandria database"}, "values": {"band_gap_eV": 1.74, "gap_type": "indirect", "least_direct_gap_eV": 1.8, "band_gap_with_spin_orbit_eV": null}, "ground_state": {"method": "r²SCAN+rVV10", "program": "dft", "energy_above_hull_meV_per_atom": 6, "band_gap_eV": 0.6, "band_gap_with_spin_orbit_eV": 0.37, "magnetic_order": "antiferromagnetic", "kind_of_order_is_decided_in_this_method": false}, "notes_on_the_results": {"notes": ["The remaining notes are on the crystal's structure and ground state.", "The ground state's moments on plutonium are the spins alone, without the orbital moments that spin–orbit coupling brings. The real moments on plutonium, and their order, may be quite different, or they may vanish.", "The magnetic order is undecided, since the lowest states are too close to rank with confidence.", "The gap depends on the order: in r²SCAN+rVV10 and on the same k-points, another state, with a net moment of 5.0 μB per formula unit, has a gap that is 0.17 eV narrower.", "In its magnetic order, a distortion shifts atoms by up to 0.02 Å, which is averaged out in the structure that is given."]}, "run_times": {"this_property": ["HSE06 single point with band energies (24 atoms, 12 k-points, bands at 6 k-points, spin-polarised): 52 min on 32 vCPUs (Intel Xeon).", "PBEsol+U single point, 2 runs (24 atoms, 9 k-points, spin-polarised): 51 s to 11 min each on 4 vCPUs (Intel Xeon).", "PBEsol+U search for the lowest filling of the orbitals (24 atoms, 9 k-points, spin-polarised, light settings): 19 min on 4 vCPUs (Intel Xeon).", "HSE06 single point with band energies, with its SCF unconverged, 2 runs (24 atoms, 12 k-points, bands at 6 k-points, spin-polarised): 9.8 to 14 min each on 32 vCPUs (Intel Xeon).", "Together these used 43 vCPU-hours."]}}